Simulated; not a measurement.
{"formula": "Ni2RhZnN", "space_group": "P4/mmm", "property": "optical response and colour of a metal", "method": {"name": "r²SCAN", "program": "dft", "known_error": "In our tests on 21 metals, its reflectance near 633 nm missed the measured one by 4 percentage points in the median, but by 19 to 28 in copper, TiN and AuAl₂, and in an earlier test by 38 in VN."}, "notes": ["The spectrum is that of independent particles, without local fields or spin–orbit coupling. The free electrons' damping isn't calculated, but taken as 0.1 eV. The transitions between bands are smeared by 0.1 eV, and their lifetimes, which would smooth peaks and dips, are left out.", "A reflectance is a flat surface's at normal incidence, and the colour is that of its mirror reflection in daylight. They and ε are means over polarisations. The film is free-standing and has that mean ε, and the sunlight is AM1.5G. The sphere is far smaller than the wavelength, and a value for a range is a mean over photon energy. The dip is the lowest clear local minimum from 390 to 750 nm, and its place is only rough.", "The lowest plasmon is taken as the first energy at which ε₁ rises through zero with an ε₂ under 2, or under 5 if that zero is sharp. The strongest peak of energy loss can lie far higher."], "structure": {"cell": {"a": 3.718, "c": 4.047}, "sites": [["Ni", "2e", 0, 0.5, 0.5], ["Rh", "1a", 0, 0, 0], ["Zn", "1c", 0.5, 0.5, 0], ["N", "1b", 0, 0, 0.5]], "relaxed_in": "r²SCAN", "starting_structure": "a calculated one from the Alexandria database"}, "values": {"unscreened_plasma_energy_of_free_electrons_eV": 4.37, "least_unscreened_plasma_energy_over_polarisations_eV": 4.16, "polarisation_of_plasmon_and_onset": "along c", "lowest_plasmon_eV": 7.98, "interband_onset_eV": null, "reflectance_percent": {"450 nm": 31, "550 nm": 46, "633 nm": 48, "650 nm": 49}, "permittivity_at_633_nm": {"ε1": -0.75, "ε2": 13}, "dip_in_reflectance": {"wavelength_nm": 420, "reflectance_percent": 27}, "interband_ε2": {"0.5 eV": 21, "0.75 eV": 41, "1 eV": 24, "1.25 eV": 23, "1.5 eV": 14, "2 eV": 13, "3 eV": 6.3, "5 eV": 9.0}, "plasmonic_quality_−ε1/ε2_at_633_nm": 0.06, "colour_CIELAB": {"L*": 73, "a*": -4, "b*": 16, "C*": 16}, "sunlight_absorbed_by_an_opaque_piece_percent": 47, "daylight_through_a_10_nm_film_percent": 37, "width_of_hyperbolic_range_eV": 0.0, "absorption_of_a_small_sphere_in_water_um2_per_um3": {"400 to 700 nm": 21, "700 to 1350 nm": 7.7}, "mean_interband_ε2_from_800_to_2500_nm": 26}, "ground_state": {"method": "r²SCAN", "program": "dft", "energy_above_hull_meV_per_atom": 56, "magnetic_order": "none"}, "notes_on_the_results": {"notes": ["The free electrons' plasma energy is 4.37 eV (4.2 across c and 4.8 along c). The plasmon is given for light polarised along c, where the crystal conducts best. That polarisation's ε₁ first rises through zero at 0.86 eV, but with an ε₂ of 21 that is too damped to count as a plasmon. The lowest zero that is sharp, or has little loss, is the plasmon at 7.98 eV. By axis, the lowest plasmons are: none under 8 eV (a zero at 1.52 eV is too damped) across c and 7.98 eV (a zero at 0.86 eV is too damped) along c.", "Up to 8 eV, the mean ε₂ of the transitions between bands has local peaks of 43 at 0.7 eV, 12 at 3.7 eV and 11 at 5.5 eV. For light polarised along c, the ε₂ of the transitions between bands is already over 1 at 0.3 eV, the lowest energy that is looked at, so no onset is given. A clear window, in which it stays under 1 just above the plasmon, is looked for only where the plasmon lies under 5 eV.", "Between 0.5 and 5 eV, a small sphere of it in water absorbs with its most prominent peak at 2.60 eV, where its cross-section for each volume is 29 μm² per μm³ and ε is −0.62 + 7.5i for the polarisation that absorbs most. By 5 eV that cross-section has risen further, to 43. The sphere's plasmon needs ε₁ near −3.5 and a small ε₂.", "From 7.55 eV to 7.97 eV, ε₁ is negative for one polarisation and positive for another, and that is the widest of several such stretches. But to count as hyperbolic it has to be larger in size than ε₂ in both, and no such range is 0.05 eV wide. Within that stretch it comes nearest at 7.88 eV, where ε is 0.65 + 3.8i across c and −0.49 + 2.8i along c."]}, "run_times": {"this_property": ["r²SCAN single point with independent-particle optics (5 atoms, 1,008 k-points, 252-point k-mesh for the optics, 71 bands, k·p interpolation between the k-points): 38 s on 4 vCPUs (Intel Xeon)."]}}